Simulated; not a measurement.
{"property": "core-level binding energies and their shifts (XPS)", "surface": "α-cristobalite SiO₂(101) with 4.9 single silanols per nm²", "species": "What this step leaves on the surface.", "step": "Inhibitor's displacement, on α-cristobalite SiO₂(101) with 4.9 single silanols per nm²: first SiMe₃(NMe₂) binds at O–H and loses NMe₂ as HNMe₂; and in this step ZnEt₂ displaces the grafted silyl group, which leaves with Et", "equation": "O–SiMe₃* + ZnEt₂ → O–ZnEt* + SiMe₃Et", "notation": "A star marks what is bound to the surface. The atoms before a grafted atom count the surface's hydrogens that its ligands have taken, and it may be bonded to more. Me is methyl, NMe₂ is dimethylamido and Et is ethyl.", "molecules": ["SiMe₃(NMe₂), (dimethylamino)trimethylsilane (DMATMS)", "ZnEt₂, diethylzinc (DEZ)"], "structure_from": "r²SCAN+rVV10 in our DFT code relaxed it, after a search with a learned potential. In that functional the step's energy is +0.04 eV, where a negative one is downhill. That doesn't show that the step occurs, and the product may have lower forms.", "series": ["Core levels after a step on several surfaces: first SiMe₃(NMe₂) binds at X–H and loses NMe₂ as HNMe₂; and in this step ZnEt₂ displaces the grafted silyl group, which leaves with Et, changing the surface"], "slab": "The slab was cut from the bulk crystal, with two sheets of tetrahedra. Its lowest layers are held at the bulk's places, and their cut bonds are capped with H. Its top was annealed with the learned potential PET-MAD-S 1.6, and r²SCAN+rVV10 then chose among several forms. Here its cell has 64 O, 32 Si, 20 H, Zn and 2 C in all, on 1.63 nm², which makes 0.61 of the added species per nm².", "definition": "A binding energy is the energy that takes one electron out of that atom's core shell, with the other electrons relaxed and the nuclei held, as in the main line of an X-ray photoelectron spectrum (XPS). It counts from the clean face's vacuum level, with the substrate's own lines held where they are on the clean face, as spectra are aligned in practice. A measured spectrum counts from the sample's Fermi level, and so lies several eV lower, so it's the distances between the lines here, the substrate's included, that compare with one. A shift is this line less the other, so that a positive one is a higher binding energy. Its initial-state part is the change in the depth of the shell's Kohn–Sham level without a hole, and its final-state part is the rest, which is negative where the hole is better screened. Satellites, multiplets and vibrations are left out.", "method": "Plane-wave PAW DFT in VASP 6.6.1, in r²SCAN, HSE06 and PBEsol, all on that one structure, with a cutoff of 450 eV, real-space projectors, Gaussian smearing of 0.05 eV, the Γ point, and the Coulomb kernel cut off across the vacuum. The PAW files are O, Si_GW, H, Zn and C. Each energy is the difference of two self-consistent total energies, with and without the hole (ΔSCF). The hole is spherical and has no spin, and the rest of the core is frozen. The runs have no spin. The electron leaves the slab. Our own classical correction turns the thin slab, with a hole in every cell, into a thick solid with one hole. It treats the hole as a charge in a layered dielectric (after Komsa and Pasquarello, Phys. Rev. Lett. 110, 095505, 2013), whose permittivity is the slab's own answer to a field in r²SCAN. With a hole the bands' fillings are held, with few or no empty bands, so VASP's warnings of too few bands and of their order are expected. The energy is minimised until a step gains under 3 meV, or for at most 16 steps (twice, if those still gain over 30), in PBEsol from the ground state's orbitals, and then in each other functional from the last one's. That aims at the state which grows out of the ground state, though where the hole pulls an empty level down, electrons can drift into it. Charges are Bader's, from critic2, and count the hole's own. They're only a rough guide to a shift, since a hole makes its atom's basin swell, and the border between two atoms of one element moves easily. So a species' gain of Bader electrons overstates what the hole draws from the slab, most of all where its atom is bonded to the surface. A bond here is a distance within about 0.4 Å of the sum of two covalent radii.", "scale": "The calculation gives only differences, so each functional is made to match one measured line of each element, which no shift depends on: Zn 2p3/2 at 1021.8 eV from the Fermi level in zinc (as given by the X-Ray Data Booklet), with HSE06 made to match r²SCAN on ZnMe2 gas instead; C 1s at 290.84 eV in CH4 gas (as given by Wang and Chong, 2025); O 1s at 539.9 eV in H2O gas (as given by Ozaki et al., 2016); Si 2p3/2 at 107.1 eV in SiH4 gas (our estimate from the 107.3 eV that Ozaki et al., 2016 give for Si 2p, which we take for the doublet's centre). ", "known_errors": "Our lab check was on OH, water and small molecules on oxides, half of them on TiO₂. r²SCAN missed 14 measured shifts between two lines of one element in one sample by 0.30 eV on average, or 11% of their mean size (HSE06 by 0.31 eV and PBEsol by 0.29 eV), and by 1.1 at most, and had the right sign in 14 of the 14 of 0.2 eV or more. It missed 4 distances between lines of unlike elements by 0.34 eV on average, or 0.16% (HSE06 by 0.26 eV and PBEsol by 0.53 eV), and by 0.5 at most. That met our own marks. It had no case like this one, with such a species on this sort of substrate, so these values' errors may be larger. The scale of Zn is set in a metallic crystal, and carries over to other materials less well. On such scales r²SCAN's binding energies of gases were off from measurements by -0.1 to +0.1 eV for Sn, -1.2 to -0.3 eV for Ti, -1.1 to -0.3 eV for Cr, +0.3 to +0.4 eV for Fe and +0.2 to +0.9 eV for Co (at most 0.3%), and no other element was tested. A distance between such a line and another element's has that error too, and shifts between like compounds should be surer. On the molecules by which we chose the PAW files, r²SCAN's shifts differed on average from those of all-electron PySCF, whose whole core relaxes, by 0.14 eV for Zn (6%; 3 molecules; 0.29 eV in the final-state part alone), 0.05 eV for C (1%; 10 molecules; 0.03 eV in the final-state part alone), 0.03 eV for O (2%; 8 molecules; 0.05 eV in the final-state part alone) and 0.18 eV for Si (7%; 6 molecules; 0.11 eV in the final-state part alone). In tests on a few insulators and semiconductors, a line moved by 0.03 eV on average and 0.16 at most with the holes twice as far apart, at the same coverage (21 holes, in PBEsol); by 0.03 eV on average and 0.10 at most with a thicker slab (9 holes, in PBEsol); by 0.01 eV on average and 0.08 at most with a finer k-mesh (15 holes, in PBEsol); by 0.03 eV on average and 0.13 at most with a cutoff of 600 eV and exact projectors (9 holes, in r²SCAN). Between our thin slabs of one compound, the distance of the substrate's own lines from each other varies by up to about 0.4 eV (0.7 in SrTiO₃). No shift of a surface species from a free molecule was checked against measurements, and such a one also has the error of the face's vacuum level. The lines are for this coverage, and include the field of the species in the other cells. In three PBEsol tests outside metals, a quarter of the coverage moved a line by 0.14 to 0.37 eV, or 14 to 27% of the species' change to the vacuum level. A line also depends on its structure: bonds 0.02 Å shorter moved one molecule's Hf 4f by 0.22 eV.", "substrate": {"about": "Its own lines are of a hole on one atom near the clean slab's middle, which is only 4 Å under its outermost atoms, moved by their initial-state shifts to the mean of that element's atoms there.", "binding_energy_eV": {"Si 2p3/2": {"r²SCAN": 108.64, "HSE06": 108.69, "PBEsol": 108.4}, "O 1s": {"r²SCAN": 537.97, "HSE06": 537.95, "PBEsol": 537.94}}, "electronic_permittivity_in_the_slab's_middle_in_r²SCAN": 2.2, "change_of_the_vacuum_level_from_the_clean_face's_in_r²SCAN_eV": -0.24}, "lines": [{"line": "Zn 2p3/2", "atom": "Zn1", "which_is": "Zn in C2H5Zn, bonded to C, and to O of the surface", "atoms_like_it_with_itself": 1, "bond_lengths_ang": {"C": [1.92], "surface O": [1.8]}, "height_over_the_clean_face's_outermost_heavy_atom_ang": 0.7, "binding_energy_eV": {"r²SCAN": 1028.15, "HSE06": 1028.21, "PBEsol": 1028.05}, "shifts": [{"from": "free ZnEt2's Zn bonded to 2 C", "eV": {"r²SCAN": -0.26, "HSE06": -0.2, "PBEsol": -0.32}, "initial-state_part_in_r²SCAN_eV": 0.21, "final-state_part_in_r²SCAN_eV": -0.47}], "in_r²SCAN": {"bader_charge_without_and_with_the_hole_e": [1.03, 1.6], "species'_gain_of_bader_electrons_with_the_hole": 0.2, "correction_for_the_hole's_images_already_included_eV": 2.13}}, {"line": "C 1s", "atom": "C2", "which_is": "C in C2H5Zn, bonded to 2 H, C and Zn", "atoms_like_it_with_itself": 1, "bond_lengths_ang": {"H": [1.09, 1.1], "C": [1.53], "Zn": [1.92]}, "height_over_the_clean_face's_outermost_heavy_atom_ang": 2.0, "binding_energy_eV": {"r²SCAN": 289.69, "HSE06": 289.7, "PBEsol": 289.85}, "shifts": [{"from": "free ZnEt2's C bonded to 2 H, C and Zn", "eV": {"r²SCAN": 0.24, "HSE06": 0.23, "PBEsol": 0.24}, "initial-state_part_in_r²SCAN_eV": 0.86, "final-state_part_in_r²SCAN_eV": -0.62}], "in_r²SCAN": {"bader_charge_without_and_with_the_hole_e": [-0.2, -1.12], "species'_gain_of_bader_electrons_with_the_hole": 0.16, "correction_for_the_hole's_images_already_included_eV": 2.24}}, {"line": "C 1s", "atom": "C3", "which_is": "C in C2H5Zn, bonded to 3 H and C", "atoms_like_it_with_itself": 1, "bond_lengths_ang": {"H": [1.09, 1.09, 1.09], "C": [1.53]}, "height_over_the_clean_face's_outermost_heavy_atom_ang": 1.4, "binding_energy_eV": {"r²SCAN": 290.13, "HSE06": 290.14, "PBEsol": 290.15}, "shifts": [{"from": "free ZnEt2's C bonded to 3 H and C", "eV": {"r²SCAN": -0.23, "HSE06": -0.24, "PBEsol": -0.26}, "initial-state_part_in_r²SCAN_eV": 0.48, "final-state_part_in_r²SCAN_eV": -0.71}], "in_r²SCAN": {"bader_charge_without_and_with_the_hole_e": [0.0, -1.05], "species'_gain_of_bader_electrons_with_the_hole": 0.1, "correction_for_the_hole's_images_already_included_eV": 2.2}}, {"line": "O 1s", "atom": "O4", "which_is": "surface O bonded to Si, and to Zn of the species", "atoms_like_it_with_itself": 1, "bond_lengths_ang": {"Si": [1.58], "species Zn": [1.8]}, "height_over_the_clean_face's_outermost_heavy_atom_ang": -0.3, "binding_energy_eV": {"r²SCAN": 536.33, "HSE06": 536.29, "PBEsol": 536.41}, "shifts": [{"from": "the substrate's own line", "eV": {"r²SCAN": -1.64, "HSE06": -1.66, "PBEsol": -1.53}, "initial-state_part_in_r²SCAN_eV": -1.21, "final-state_part_in_r²SCAN_eV": -0.43}], "in_r²SCAN": {"bader_charge_without_and_with_the_hole_e": [-1.48, -0.83], "correction_for_the_hole's_images_already_included_eV": 2.03}}], "agreement_of_the_functionals": {"shifts_whose_sign_they_agree_on": 4, "shifts_whose_sign_they_disagree_on": 0, "their_mean_span": "0.07 eV, or 12% of the shifts' mean size"}, "clean_face's_top_atoms'_binding_energies_in_r²SCAN_eV": ["O bonded to H and Si, 0.3 Å deep: 538.52", "O bonded to 2 Si, 1.3 Å deep: 538.13", "O bonded to 2 Si, 1.9 Å deep: 538.04", "O bonded to 2 Si, 2.9 Å deep: 537.98"], "structure": {"about": "In Å, with z along the outward normal. The atoms with lines are numbered, and the rest of the species and the slab's nearest atoms follow.", "cell_ang": [[12.857, 0.0, 0.0], [-2.052, 12.692, 0.0], [0.0, 0.0, 21.0]], "atoms": ["Zn1 0.00 0.00 0.00", "C2 0.71 1.25 1.28", "C3 1.79 2.20 0.74", "O4 -1.09 -1.06 -0.96", "H 2.14 2.89 1.51", "H 2.66 1.64 0.39", "H 1.45 2.81 -0.10", "H -0.10 1.81 1.76", "H 1.13 0.64 2.09", "Si -1.30 -1.64 -2.41", "H -0.79 2.44 0.00", "O 2.24 -0.81 -0.72", "O -0.46 -3.02 -2.63", "O -0.80 -0.57 -3.56", "O -2.84 -2.07 -2.75", "O 3.78 0.97 -2.03", "O 0.05 4.23 -2.01", "O 1.18 0.82 -2.43", "O -1.51 2.59 -0.62", "H 2.35 -1.77 -0.71", "Si 2.52 -0.04 -2.14", "O 2.58 4.36 -2.68", "Si -1.20 3.22 -2.09", "Si 0.00 0.82 -3.56"]}, "run_times": ["the ground state of a slab in VASP, in PBEsol and then r²SCAN and then HSE06, with its answer to a field (119 atoms): 1,295 s on 16 vCPUs (AMD EPYC).", "a core hole of a slab in VASP, in PBEsol and then r²SCAN and then HSE06, 4 runs (119 atoms): 674 to 870 s each on 16 vCPUs (AMD EPYC)."]}